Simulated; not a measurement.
{"formula": "LaZr2Zn", "space_group": "P4mm", "property": "optical response and colour of a metal", "method": {"name": "r²SCAN", "program": "dft", "known_error": "In our tests on 21 metals, its reflectance near 633 nm missed the measured one by 4 percentage points in the median, but by 19 to 28 in copper, TiN and AuAl₂, and in an earlier test by 38 in VN."}, "notes": ["The spectrum is that of independent particles, without local fields or spin–orbit coupling. The free electrons' damping isn't calculated, but taken as 0.1 eV. The transitions between bands are smeared by 0.1 eV, and their lifetimes, which would smooth peaks and dips, are left out.", "A reflectance is a flat surface's at normal incidence, and the colour is that of its mirror reflection in daylight. They and ε are means over polarisations. The film is free-standing and has that mean ε, and the sunlight is AM1.5G. The sphere is far smaller than the wavelength, and a value for a range is a mean over photon energy.", "r²SCAN misplaces the f levels of La, so the transitions from or to them are unreliable.", "The lowest plasmon is taken as the first energy at which ε₁ rises through zero with an ε₂ under 2, or under 5 if that zero is sharp. The strongest peak of energy loss can lie far higher. Over 8 eV ε₁ often grazes zero, so the plasmon can be many eV wide, and another zero could have counted. Its energy hasn't been tested against measurement."], "structure": {"cell": {"a": 3.313, "c": 8.868}, "sites": [["La", "1a", 0, 0, 0], ["Zr", "1a", 0, 0, 0.4461], ["Zr", "1b", 0.5, 0.5, 0.6807], ["Zn", "1b", 0.5, 0.5, 0.2522]], "relaxed_in": "r²SCAN", "starting_structure": "a calculated one from the Alexandria database"}, "values": {"unscreened_plasma_energy_of_free_electrons_eV": 3.64, "least_unscreened_plasma_energy_over_polarisations_eV": 2.95, "polarisation_of_plasmon_and_onset": "across c", "lowest_plasmon_eV": 12.75, "interband_onset_eV": null, "reflectance_percent": {"450 nm": 58, "550 nm": 61, "633 nm": 65, "650 nm": 65}, "permittivity_at_633_nm": {"ε1": -9.8, "ε2": 22}, "interband_ε2": {"0.5 eV": 87, "0.75 eV": 65, "1 eV": 51, "1.25 eV": 37, "1.5 eV": 36, "2 eV": 21, "3 eV": 12, "5 eV": 6.1}, "plasmonic_quality_−ε1/ε2_at_633_nm": 0.45, "colour_CIELAB": {"L*": 82, "a*": 3, "b*": 3, "C*": 4}, "sunlight_absorbed_by_an_opaque_piece_percent": 35, "daylight_through_a_10_nm_film_percent": 23, "width_of_hyperbolic_range_eV": 0.0, "absorption_of_a_small_sphere_in_water_um2_per_um3": {"400 to 700 nm": 16, "700 to 1350 nm": 3.8}, "mean_interband_ε2_from_800_to_2500_nm": 53}, "ground_state": {"method": "r²SCAN", "program": "dft", "energy_above_hull_meV_per_atom": 108, "magnetic_order": "none"}, "notes_on_the_results": {"notes": ["The free electrons' plasma energy is 3.64 eV (3.9 across c and 2.9 along c). The plasmon is given for light polarised across c, where the crystal conducts best. With the transitions between bands, the lowest plasmon lies at 12.75 eV, where that polarisation's ε₁ rises through zero and ε₂, with the free electrons' part, is 0.62.", "For light polarised across c, the ε₂ of the transitions between bands is already over 1 at 0.3 eV, the lowest energy that is looked at, so no onset is given. A clear window, in which it stays under 1 just above the plasmon, is looked for only where the plasmon lies under 5 eV.", "The absorption of a small sphere of it in water has no strong, clear peak between 0.5 and 5 eV, but rises to 87 μm² per μm³ by 5 eV. The sphere's plasmon needs ε₁ near −3.5 and a small ε₂.", "From 0.41 eV to 0.66 eV, ε₁ is negative for one polarisation and positive for another. But to count as hyperbolic it has to be larger in size than ε₂ in both, and no such range is 0.05 eV wide. Within that stretch it comes nearest at 0.56 eV, where ε is −20 + 89i across c and 22 + 105i along c."]}, "run_times": {"this_property": ["r²SCAN single point with independent-particle optics (4 atoms, 588 k-points, 147-point k-mesh for the optics, 75 bands, k·p interpolation between the k-points): 35 s on 4 vCPUs (AMD EPYC)."]}}